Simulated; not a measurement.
{"formula": "HfNiPtCu", "space_group": "I-4m2", "property": "surface energy and work function", "of": {"face": "(1 0 1)", "terminations": ["half a plane of Ni, with Cu at 0.86 Å beneath it as cut", "half a plane of Ni, with Hf at 0.86 Å beneath it as cut"]}, "method": {"name": "r²SCAN on a slab", "program": "dft", "known_error": "In our r²SCAN tests, work functions were 0.2 eV too low on average and up to 0.7 (37 faces of 16 crystals), and five elements' mean surface energies within 21% of measurement; compounds' are untested."}, "notes": ["The slab has no spin, so any moment that Ni would take up at the face is left out.", "The surface stress is rough: in our test on one face of a metal, it went from 0.8 to 1.9 N/m with the mesh and the thickness.", "The cut leaves half of one plane on each side, and a face that ends in a whole plane can have very different values.", "The cut breaks 12.1 Hf–Cu (2.74 Å), 12.1 Hf–Ni (2.72 Å), 12.1 Ni–Cu (2.72 Å), 12.1 Ni–Pt (2.74 Å), 6.0 Hf–Pt (2.72 Å) and 6.0 Pt–Cu (2.72 Å) bonds per nm², for the two new faces together.", "The slab's two sides differ, so its energy and stress are their means, and any pair of numbers is in the order of the terminations.", "The slab is bare and stoichiometric. A learned potential (PET-OMat) chose its cut and starting positions, from which r²SCAN relaxed it, with its middle held. A reconstruction may have been missed, and no other thickness was tried.", "The values leave out spin–orbit coupling."], "values": {"mean_surface_energy_J_per_m2": 2.35, "work_function_eV": [4.52, 3.95], "mean_tensile_surface_stress_averaged_over_directions_N_per_m": 1.5, "outer_atoms_move_out_from_slab_middle_A": [{"Ni": -0.34}, {"Ni": -0.34}]}, "structure": {"cell": {"a": 3.871, "c": 7.649}, "sites": [["Hf", "2a", 0, 0, 0], ["Ni", "2c", 0, 0.5, 0.25], ["Pt", "2d", 0, 0.5, 0.75], ["Cu", "2b", 0, 0, 0.5]], "relaxed_in": "r²SCAN", "starting_structure": "a calculated one from the Alexandria database", "slab": {"atoms": 40, "thickness_A": 17.3, "surface_cell": {"a": 4.7, "b": 7.22, "gamma": 102.1}}}, "ground_state": {"method": "r²SCAN", "program": "dft", "energy_above_hull_meV_per_atom": 39, "magnetic_order": "none"}, "notes_on_the_results": {"notes": ["Another cut of this face gives 2.36 J/m², as the mean of its two sides."]}, "run_times": {"this_property": ["The learned potential PET-OMat, first guess at the structure, which DFT may not use (4 atoms): 9 s on 4 vCPUs (AMD EPYC).", "The learned potential PET-OMat, screening and relaxations of candidate slabs, 3 runs (at most 112 atoms): from 31 s (1 face) to 91 s (13 faces) on 16 vCPUs (AMD EPYC), summing to 2.6 min.", "r²SCAN relaxation in a fixed cell, 4 runs (cell with vacuum, 5 steps): from 19 s (16 atoms, 100 k-points) to 2.2 min (40 atoms, 40 k-points) on 16 vCPUs, summing to 4.6 min.", "r²SCAN single point, 5 runs: from 24 s (16 atoms, 196 k-points, cell with vacuum) to 2.0 min (40 atoms, 96 k-points, cell with vacuum) on 16 vCPUs (AMD EPYC), summing to 4.4 min.", "r²SCAN single point, 3 runs (4 atoms): from 34 s (3,332 k-points) to 39 s (3,600 k-points) on 4 vCPUs (AMD EPYC), summing to 1.8 min.", "Together these used 3.2 vCPU-hours.", "These runs were for 4 cuts of its faces together."]}}